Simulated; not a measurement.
{"material": "CuZn(110) on Al-ended Ta₂AlC(0001) (211 MAX structure)", "family": "metal films on conducting carbides and nitrides", "design": {"metal": "CuZn(110)", "substrate": "Ta2AlC(0001):Al"}, "interface": "CuZn(110) on Al-ended Ta₂AlC(0001) (211 MAX structure)", "metal_structure": "caesium chloride", "model": "A clean film on a clean face, at 0 K. It is strained to a common cell with at least six of its atoms to a layer, and never to a smaller one or a multiple of that, even where the two lattices match, so it usually meets the face at many different sites. The work of adhesion is the work to part them, or twice the metal's surface energy if that is less. The contact angle follows from it by the Young–Dupré equation.", "method": "r²SCAN+rVV10 with PAW at 450 eV, in the DFT code. The learned potential PET-MAD searched for the face's reconstruction and the film's placing, and DFT relaxed the lowest that it found, with the ceramic's lower half held and the film's outer layers rigid. There is no dipole correction. Each material's crystal and surface energy, and an insulator's band edges, were calculated once beforehand, and aren't among this design's timed runs.", "check_against_measurements": {"summary": "The work of adhesion was compared with published wetting, mostly read at second hand (Samsonov 1980, Xiao 1996, Nicholas 1998, Frage 2002, and others). Nearly all is of liquid drops, whose works were divided by 0.78, the median ratio of the liquids' measured tensions to the calculated surface energies. Only six pairs on these crystals were scored, too few for a verdict. Changes between Ag, Cu, Co and Ni on TiN were 0.89 J/m² off, against 1.68 for predicting none. The one change of substrate was 2.7 J/m² off, against a single doubtful angle for Co on ZrN, so the least change is supported only for a change of metal. On TiN and TiC, Ag, Cu, Co and Sn came out 0.5 to 1.2 J/m² too high. Pairs that reacted in the laboratory or were disputed were left out, though some are allowed here, such as Co on TiC. The angle was not scored, and the height is unchecked. Those six are all on the rock salt structure. Two that were found later, Cu on Mo₂C and Ag on Ti₂SnC, were missed by 0.1 and 0.2 J/m². The second was calculated to wet fully, so its value is just twice silver's surface energy. The other structures are unchecked, as are films of Sb, Bi and compounds.", "properties": {"work of adhesion": {"bar": "missed, with an error in a change of 1.30 J/m² where at most 0.45 was allowed, on 4 independent changes where 8 were needed", "least_change_taken_as_resolved": "1.5 J/m²"}}}, "known_limit": "The work to part is the strained film's, while the metal's surface energy is the unstrained one. The contact angle, the cap on the work of adhesion and any interface energy therefore mix the two, and may be biased where the strain changes the film's area by over 5%, as it does in this cell. The size of that bias wasn't calculated.", "warnings": ["This face's ending names its highest atoms, or an ionic crystal's highest cation, which needn't make up its whole outer plane.", "The film is perfectly ordered, and none of its elements is let gather at a face. Its contact angle is only formal."], "work_of_adhesion_J_per_m2": 3.02, "work_to_part_J_per_m2": 3.02, "work_to_part_before_sides_relax_J_per_m2": 3.18, "work_to_part_by_PET_MAD_J_per_m2": 2.42, "given_back_as_sides_relax_J_per_m2": {"film": 0.15, "ceramic": 0.01}, "contact_angle_degrees": 29, "metal_surface_energy_J_per_m2": 1.61, "ceramic_surface_energy_mean_of_both_faces_J_per_m2": 2.78, "first_layer_above_highest_ceramic_atom_angstrom": 2.11, "first_layer_to_nearest_ceramic_atom": {"Cu–Al": {"least_angstrom": 2.46, "mean_angstrom": 2.51, "film_atoms": 7, "film_atoms_near_the_least": 7, "near_means_within_angstrom": 0.35}, "Cu–Ta": {"least_angstrom": 4.16, "mean_angstrom": 4.5, "film_atoms": 7, "film_atoms_near_the_least": 3, "near_means_within_angstrom": 0.35}, "Cu–C": {"least_angstrom": 5.5, "mean_angstrom": 5.74, "film_atoms": 7, "film_atoms_near_the_least": 5, "near_means_within_angstrom": 0.35}, "Zn–Al": {"least_angstrom": 2.51, "mean_angstrom": 2.58, "film_atoms": 7, "film_atoms_near_the_least": 7, "near_means_within_angstrom": 0.35}, "Zn–Ta": {"least_angstrom": 4.36, "mean_angstrom": 4.58, "film_atoms": 7, "film_atoms_near_the_least": 6, "near_means_within_angstrom": 0.35}, "Zn–C": {"least_angstrom": 5.71, "mean_angstrom": 5.83, "film_atoms": 7, "film_atoms_near_the_least": 7, "near_means_within_angstrom": 0.35}}, "in_the_top_angstrom_of_a_cell_of_the_bare_face": "1 Al", "area_angstrom2": 89.7, "film_principal_strains": [0.0696, 0.003], "angle_as_laid_between_film_shortest_in_plane_bond_and_face_shortest_repeat_degrees": 17.5, "k_mesh": [5, 2, 1], "crystals": ["Ta₂AlC is indexed in P63/mmc, with a = 3.069 Å, c = 13.909 Å, as DFT relaxed it. It started from the Materials Project's entry mp-1025441, which PET-MAD relaxed first.", "CuZn is indexed in Pm-3m, with a = 2.906 Å, as DFT relaxed it. It started from the Crystallography Open Database's entry 9008814, which PET-MAD relaxed first."], "structure_relaxed_by_PET_MAD": {"cell_angstrom": [[4.603, 2.658, 0.0], [-10.74, 13.288, 0.0], [0.0, 0.0, 30.985]], "elements": ["Al", "Al", "Al", "Al", "Al", "Al", "Al", "Al", "Al", "Al", "Al", "Ta", "Ta", "Ta", "Ta", "Ta", "Ta", "Ta", "Ta", "Ta", "Ta", "Ta", "C", "C", "C", "C", "C", "C", "C", "C", "C", "C", "C", "Ta", "Ta", "Ta", "Ta", "Ta", "Ta", "Ta", "Ta", "Ta", "Ta", "Ta", "Al", "Al", "Al", "Al", "Al", "Al", "Al", "Al", "Al", "Al", "Al", "Ta", "Ta", "Ta", "Ta", "Ta", "Ta", "Ta", "Ta", "Ta", "Ta", "Ta", "C", "C", "C", "C", "C", "C", "C", "C", "C", "C", "C", "Ta", "Ta", "Ta", "Ta", "Ta", "Ta", "Ta", "Ta", "Ta", "Ta", "Ta", "Zn", "Zn", "Zn", "Zn", "Zn", "Zn", "Zn", "Cu", "Cu", "Cu", "Cu", "Cu", "Cu", "Cu", "Zn", "Zn", "Zn", "Zn", "Zn", "Zn", "Zn", "Cu", "Cu", "Cu", "Cu", "Cu", "Cu", "Cu", "Zn", "Zn", "Zn", "Zn", "Zn", "Zn", "Zn", "Cu", "Cu", "Cu", "Cu", "Cu", "Cu", "Cu", "Zn", "Zn", "Zn", "Zn", "Zn", "Zn", "Zn", "Cu", "Cu", "Cu", "Cu", "Cu", "Cu", "Cu"], "positions_angstrom": [[-7.782, 11.415, 17.171], [-6.035, 8.798, 17.243], [-4.637, 11.574, 17.172], [-4.596, 6.217, 17.242], [-3.104, 8.879, 17.167], [1.454, 6.258, 17.251], [-1.477, 6.191, 17.166], [3.176, 3.616, 17.17], [0.062, 3.489, 17.175], [-6.153, 14.044, 17.286], [1.569, 0.933, 17.263], [-6.16, 12.394, 14.986], [-4.606, 9.752, 14.981], [-7.662, 9.723, 14.971], [-3.065, 7.082, 14.978], [-1.524, 9.737, 14.987], [-1.526, 4.42, 14.999], [0.007, 7.101, 14.97], [0.031, 1.773, 14.966], [1.55, 4.448, 14.998], [-9.228, 12.402, 14.998], [3.08, 1.77, 15.003], [-7.681, 13.285, 13.732], [-6.141, 10.628, 13.716], [-4.606, 13.282, 13.737], [-4.598, 7.973, 13.722], [-3.066, 10.62, 13.717], [-3.053, 5.314, 13.72], [-1.532, 7.972, 13.716], [-1.521, 2.659, 13.726], [0.009, 5.315, 13.734], [4.604, 2.656, 13.718], [1.555, 2.669, 13.729], [-7.683, 11.516, 12.462], [-6.136, 8.854, 12.455], [-4.609, 11.519, 12.458], [-4.599, 6.202, 12.456], [-3.069, 8.858, 12.456], [1.541, 6.202, 12.461], [-1.526, 6.197, 12.459], [3.074, 3.548, 12.461], [0.01, 3.549, 12.464], [-6.141, 14.169, 12.464], [1.54, 0.889, 12.462], [-6.137, 12.402, 10.207], [-4.603, 9.744, 10.207], [-7.672, 9.744, 10.207], [-3.069, 7.087, 10.207], [-1.534, 9.744, 10.207], [-1.534, 4.429, 10.207], [-0.0, 7.087, 10.207], [-0.0, 1.772, 10.207], [1.534, 4.429, 10.207], [-9.206, 12.402, 10.207], [3.069, 1.772, 10.207], [-7.67, 11.516, 7.965], [-6.136, 8.859, 7.965], [-4.601, 11.516, 7.965], [-4.601, 6.201, 7.965], [-3.067, 8.859, 7.965], [1.536, 6.201, 7.965], [-1.532, 6.201, 7.965], [3.07, 3.544, 7.965], [0.002, 3.544, 7.965], [-6.136, 14.174, 7.965], [-9.204, 14.174, 7.965], [-7.67, 13.288, 6.7], [-6.135, 10.631, 6.7], [-4.601, 13.288, 6.7], [-4.601, 7.973, 6.7], [-3.067, 10.631, 6.7], [-3.067, 5.316, 6.7], [-1.532, 7.973, 6.7], [-1.532, 2.658, 6.7], [0.002, 5.316, 6.7], [-10.738, 13.288, 6.7], [1.536, 2.658, 6.7], [-6.135, 12.403, 5.5], [-4.6, 9.745, 5.5], [-7.669, 9.745, 5.5], [-3.066, 7.088, 5.5], [-1.532, 9.745, 5.5], [-1.532, 4.43, 5.5], [0.003, 7.088, 5.5], [0.003, 1.773, 5.5], [1.537, 4.43, 5.5], [-9.203, 12.403, 5.5], [-7.669, 15.06, 5.5], [-1.722, 9.315, 19.377], [1.874, 8.466, 19.406], [0.362, 13.175, 19.512], [-5.283, 15.498, 19.455], [-2.191, 14.516, 19.454], [-8.506, 16.635, 19.482], [-6.414, 20.499, 19.523], [0.499, 10.616, 19.267], [-0.288, 7.124, 19.169], [-1.971, 11.924, 19.595], [-3.04, 16.924, 19.401], [-4.432, 13.095, 19.229], [-6.179, 17.879, 19.183], [-8.698, 19.171, 19.619], [-0.43, 11.348, 21.469], [2.356, 10.209, 21.345], [-3.441, 12.502, 21.473], [-4.58, 17.438, 21.359], [-6.069, 13.632, 21.346], [-7.188, 18.529, 21.445], [-10.263, 19.716, 21.463], [0.05, 8.886, 21.252], [-7.912, 20.93, 21.515], [-2.742, 10.079, 21.493], [-3.788, 15.016, 21.408], [-1.114, 13.749, 21.502], [-6.85, 16.033, 21.379], [-4.945, 19.991, 21.538], [-1.37, 9.478, 23.429], [1.48, 8.339, 23.429], [0.384, 13.274, 23.429], [-5.315, 15.552, 23.429], [-2.466, 14.414, 23.429], [-8.165, 16.691, 23.429], [-6.411, 20.488, 23.429], [0.932, 10.807, 23.429], [-0.822, 7.01, 23.429], [-1.918, 11.946, 23.429], [-3.014, 16.881, 23.429], [-4.767, 13.085, 23.429], [-5.863, 18.02, 23.429], [-8.713, 19.159, 23.429], [-0.493, 11.376, 25.484], [2.356, 10.237, 25.484], [-3.343, 12.515, 25.484], [-4.439, 17.451, 25.484], [-6.192, 13.654, 25.484], [-7.288, 18.59, 25.484], [-10.138, 19.729, 25.484], [0.055, 8.908, 25.484], [-7.836, 21.057, 25.484], [-2.795, 10.048, 25.484], [-3.891, 14.983, 25.484], [-1.041, 13.844, 25.484], [-6.74, 16.122, 25.484], [-4.987, 19.918, 25.484]]}, "structure_relaxed_by_DFT": {"cell_angstrom": [[4.603, 2.658, 0.0], [-10.74, 13.288, 0.0], [0.0, 0.0, 30.985]], "elements": ["Al", "Al", "Al", "Al", "Al", "Al", "Al", "Al", "Al", "Al", "Al", "Ta", "Ta", "Ta", "Ta", "Ta", "Ta", "Ta", "Ta", "Ta", "Ta", "Ta", "C", "C", "C", "C", "C", "C", "C", "C", "C", "C", "C", "Ta", "Ta", "Ta", "Ta", "Ta", "Ta", "Ta", "Ta", "Ta", "Ta", "Ta", "Al", "Al", "Al", "Al", "Al", "Al", "Al", "Al", "Al", "Al", "Al", "Ta", "Ta", "Ta", "Ta", "Ta", "Ta", "Ta", "Ta", "Ta", "Ta", "Ta", "C", "C", "C", "C", "C", "C", "C", "C", "C", "C", "C", "Ta", "Ta", "Ta", "Ta", "Ta", "Ta", "Ta", "Ta", "Ta", "Ta", "Ta", "Zn", "Zn", "Zn", "Zn", "Zn", "Zn", "Zn", "Cu", "Cu", "Cu", "Cu", "Cu", "Cu", "Cu", "Zn", "Zn", "Zn", "Zn", "Zn", "Zn", "Zn", "Cu", "Cu", "Cu", "Cu", "Cu", "Cu", "Cu", "Zn", "Zn", "Zn", "Zn", "Zn", "Zn", "Zn", "Cu", "Cu", "Cu", "Cu", "Cu", "Cu", "Cu", "Zn", "Zn", "Zn", "Zn", "Zn", "Zn", "Zn", "Cu", "Cu", "Cu", "Cu", "Cu", "Cu", "Cu"], "positions_angstrom": [[-7.781, 11.403, 17.123], [-6.054, 8.835, 17.178], [-4.615, 11.578, 17.117], [-4.555, 6.234, 17.209], [-3.115, 8.875, 17.12], [1.506, 6.263, 17.185], [-1.484, 6.135, 17.112], [3.14, 3.605, 17.119], [0.06, 3.539, 17.124], [-6.142, 14.037, 17.24], [1.574, 0.936, 17.212], [-6.158, 12.387, 14.93], [-4.605, 9.755, 14.924], [-7.666, 9.728, 14.916], [-3.066, 7.078, 14.931], [-1.533, 9.732, 14.937], [-1.52, 4.419, 14.928], [0.0, 7.095, 14.917], [0.013, 1.774, 14.916], [1.548, 4.442, 14.931], [-9.226, 12.399, 14.946], [3.072, 1.765, 14.952], [-7.686, 13.283, 13.69], [-6.142, 10.626, 13.67], [-4.612, 13.281, 13.69], [-4.604, 7.969, 13.684], [-3.066, 10.619, 13.672], [-3.062, 5.312, 13.676], [-1.536, 7.971, 13.674], [-1.525, 2.656, 13.669], [0.005, 5.314, 13.676], [4.598, 2.652, 13.681], [1.547, 2.662, 13.682], [-7.681, 11.514, 12.42], [-6.136, 8.851, 12.416], [-4.606, 11.514, 12.417], [-4.602, 6.2, 12.414], [-3.069, 8.852, 12.418], [1.54, 6.201, 12.415], [-1.534, 6.2, 12.416], [3.073, 3.536, 12.42], [0.009, 3.543, 12.415], [-6.144, 14.169, 12.423], [1.534, 0.882, 12.424], [-6.137, 12.402, 10.207], [-4.603, 9.744, 10.207], [-7.672, 9.744, 10.207], [-3.069, 7.087, 10.207], [-1.534, 9.744, 10.207], [-1.534, 4.429, 10.207], [0.0, 7.087, 10.207], [0.0, 1.772, 10.207], [1.534, 4.429, 10.207], [-9.206, 12.402, 10.207], [3.069, 1.772, 10.207], [-7.67, 11.516, 7.965], [-6.136, 8.859, 7.965], [-4.601, 11.516, 7.965], [-4.601, 6.201, 7.965], [-3.067, 8.859, 7.965], [1.536, 6.201, 7.965], [-1.532, 6.201, 7.965], [3.07, 3.544, 7.965], [0.002, 3.544, 7.965], [-6.136, 14.174, 7.965], [-9.204, 14.174, 7.965], [-7.67, 13.288, 6.7], [-6.135, 10.631, 6.7], [-4.601, 13.288, 6.7], [-4.601, 7.973, 6.7], [-3.067, 10.631, 6.7], [-3.067, 5.316, 6.7], [-1.532, 7.973, 6.7], [-1.532, 2.658, 6.7], [0.002, 5.316, 6.7], [-10.738, 13.288, 6.7], [1.536, 2.658, 6.7], [-6.135, 12.403, 5.5], [-4.6, 9.745, 5.5], [-7.669, 9.745, 5.5], [-3.066, 7.088, 5.5], [-1.532, 9.745, 5.5], [-1.532, 4.43, 5.5], [0.003, 7.088, 5.5], [0.003, 1.773, 5.5], [1.537, 4.43, 5.5], [-9.203, 12.403, 5.5], [-7.669, 15.06, 5.5], [-1.691, 9.354, 19.276], [1.863, 8.442, 19.357], [0.371, 13.196, 19.444], [-5.248, 15.527, 19.398], [-2.204, 14.519, 19.389], [-8.532, 16.64, 19.438], [-6.427, 20.492, 19.498], [0.547, 10.653, 19.252], [-0.298, 7.11, 19.062], [-1.944, 11.925, 19.546], [-3.005, 16.948, 19.342], [-4.429, 13.102, 19.184], [-6.235, 17.883, 19.066], [-8.729, 19.171, 19.586], [-0.419, 11.376, 21.424], [2.366, 10.217, 21.264], [-3.411, 12.531, 21.416], [-4.588, 17.47, 21.278], [-6.046, 13.649, 21.276], [-7.166, 18.542, 21.365], [-10.296, 19.745, 21.393], [0.052, 8.913, 21.171], [-7.931, 20.929, 21.47], [-2.73, 10.09, 21.418], [-3.776, 15.058, 21.359], [-1.096, 13.784, 21.428], [-6.853, 16.034, 21.311], [-4.915, 20.046, 21.492], [-1.374, 9.472, 23.354], [1.476, 8.333, 23.354], [0.38, 13.268, 23.354], [-5.319, 15.546, 23.354], [-2.47, 14.407, 23.354], [-8.169, 16.685, 23.354], [-6.415, 20.482, 23.354], [0.928, 10.8, 23.354], [-0.826, 7.004, 23.354], [-1.922, 11.939, 23.354], [-3.018, 16.875, 23.354], [-4.771, 13.078, 23.354], [-5.867, 18.014, 23.354], [-8.716, 19.153, 23.354], [-0.497, 11.37, 25.41], [2.352, 10.231, 25.41], [-3.346, 12.509, 25.41], [-4.442, 17.444, 25.41], [-6.196, 13.648, 25.41], [-7.292, 18.583, 25.41], [-10.141, 19.722, 25.41], [0.051, 8.902, 25.41], [-7.84, 21.051, 25.41], [-2.798, 10.041, 25.41], [-3.894, 14.977, 25.41], [-1.045, 13.838, 25.41], [-6.744, 16.116, 25.41], [-4.99, 19.912, 25.41]]}, "run_times": ["search of a film's placings with PET-MAD (144 atoms): 73 s on 16 vCPUs (Intel Xeon).", "r²SCAN+rVV10 relaxation of a slab, 5 runs (56 to 144 atoms): 71 to 498 s each on 16 vCPUs (AMD EPYC, Intel Xeon)."]}